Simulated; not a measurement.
{"formula": "In3ICl2", "space_group": "I4/mmm", "property": "band gap", "method": {"name": "HSE06, without phonons or spin–orbit coupling, but for the values that name the coupling", "program": "dft", "known_error": "In our tests on 31 oxides and halides of Zn, Cd, Ga, In, Ge, Sn or Sb, HSE06's gap was nearly always narrower than the measured one, by 0.55 eV on average."}, "notes": ["The change that spin–orbit coupling makes to the gap is from HSE06 made self-consistent with it.", "Coordinates of k are in the reciprocal axes of the conventional cell."], "structure": {"cell": {"a": 4.643, "c": 19.39}, "sites": [["In", "2a", 0, 0, 0], ["In", "4e", 0, 0, 0.3246], ["I", "2b", 0, 0, 0.5], ["Cl", "4e", 0, 0, 0.1634]], "relaxed_in": "r²SCAN+rVV10", "starting_structure": "a calculated one from the Alexandria database"}, "values": {"band_gap_eV": 1.05, "gap_type": "direct", "valence_top_at": "zone-boundary point k = (0.5, 0, 0.5)", "conduction_bottom_at": "zone-boundary point k = (0.5, 0, 0.5)", "least_direct_gap_eV": 1.05, "band_gap_with_spin_orbit_eV": 1.02, "least_direct_gap_with_spin_orbit_eV": 1.02}, "ground_state": {"method": "r²SCAN+rVV10", "program": "dft", "energy_above_hull_meV_per_atom": 116, "band_gap_eV": 0.66, "band_gap_with_spin_orbit_eV": 0.63, "magnetic_order": "none"}, "run_times": {"this_property": ["HSE06 single point with band energies, 2 runs (6 atoms, bands at 1 k-point): 12 s (64 k-points) and 12 s (25 k-points) on 16 vCPUs (Intel Xeon).", "HSE06+SOC single point with band energies (6 atoms, 25 k-points, bands at 1 k-point): 39 s on 16 vCPUs (Intel Xeon).", "Together these used 17 vCPU-minutes."]}}